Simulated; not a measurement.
{"formula": "Cs6BaI8", "space_group": "R-3", "property": "Bader charges", "method": {"name": "r²SCAN+rVV10, with Bader's analysis of the density", "program": "our DFT code", "known_error": "In our tests on over 100 crystals, our DFT code's and VASP's mean charges of an element differed by 0.01 e in the median, and by about 0.3 e at most, in perchlorates, where our DFT code's match a calculation with all the electrons."}, "notes": ["A Bader charge is not an oxidation state: in a salt it's usually smaller, and in an alloy it also counts how the atoms share the space.", "Our own script averages the atoms' charges, and gives any maximum of the density on a bond between two like atoms of a non-metal or metalloid to those atoms.", "The values leave out spin–orbit coupling.", "The remaining notes are on the crystal's structure and ground state.", "The gap of a halide in r²SCAN+rVV10 is typically 25 to 35% too narrow, by our tests.", "With spin–orbit coupling a gap in r²SCAN+rVV10 is usually too narrow, so it needn't be nearer the real one than the gap without."], "values": {"mean_charges_e": {"Cs": 0.82, "Ba": 1.49, "I": -0.8}, "mean_basin_volumes_Å3": {"Cs": 40.3, "Ba": 29.1, "I": 58.7}}, "structure": {"cell": {"a": 11.171, "c": 22.338}, "sites": [["Cs", "18f", 0.0136, 0.4039, 0.9209], ["Ba", "3a", 0, 0, 0], ["I", "6c", 0, 0, 0.3415], ["I", "18f", 0.0071, 0.2574, 0.0857]], "relaxed_in": "r²SCAN+rVV10", "starting_structure": "a calculated one from the Alexandria database"}, "ground_state": {"method": "r²SCAN+rVV10", "program": "our DFT code", "energy_above_hull_meV_per_atom": 47, "magnetic_order": "none"}, "notes_on_the_results": {"notes": ["The basins leave out 8% of the cell, where the density is under 0.001 electrons per bohr³."]}, "run_times": {"this_property": ["Our DFT code, r²SCAN+rVV10 single point with Bader charges (15 atoms, 4×4×4 k-mesh): 19 s on 16 vCPUs (Intel Xeon)."]}}